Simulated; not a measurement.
{"formula": "ZnCr4Se8", "space_group": "F-43m", "property": "Bader charges", "method": {"name": "r²SCAN, with Bader's analysis of the density", "program": "our DFT code", "known_error": "In our tests on over 100 crystals, our DFT code's and VASP's mean charges of an element differed by 0.01 e in the median, and by about 0.3 e at most, in perchlorates, where our DFT code's match a calculation with all the electrons."}, "notes": ["Sites are numbered by element in the order of the structure's list, and are given only where an element's atoms differ by 0.05 e or more.", "A Bader charge is not an oxidation state: in a salt it's usually smaller, and in an alloy it also counts how the atoms share the space.", "Our own script averages the atoms' charges, and gives any maximum of the density on a bond between two like atoms of a non-metal or metalloid to those atoms.", "Electrons between the atoms, as in an electride, count as an atom's unless the density has a maximum there.", "The remaining notes are on the crystal's structure and ground state.", "Without a U, r²SCAN can turn an insulating sulfide or selenide with moments into a metal, as r²SCAN did GaV₄S₈ in our tests, though most such metals had no gap in HSE06 either.", "r²SCAN can give a metal moments that are too large, or that the real one lacks, and can choose the wrong order."], "structure": {"cell": {"a": 10.33}, "sites": [["Zn", "4a", 0, 0, 0], ["Cr", "16e", 0.3821, 0.3821, 0.3821], ["Se", "16e", 0.1348, 0.1348, 0.1348], ["Se", "16e", 0.6223, 0.6223, 0.6223]], "relaxed_in": "r²SCAN", "starting_structure": "a calculated one from the Alexandria database"}, "values": {"mean_charges_e": {"Zn": 0.81, "Cr": 1.24, "Se": -0.72}, "charges_of_unlike_sites_e": {"Se1": -0.76, "Se2": -0.68}, "mean_basin_volumes_Å3": {"Zn": 14.5, "Cr": 10.5, "Se": 27.4}}, "ground_state": {"method": "r²SCAN", "program": "our DFT code", "energy_above_hull_meV_per_atom": 22, "magnetic_order": "ferromagnetic"}, "run_times": {"this_property": ["Our DFT code, r²SCAN single point with Bader charges (13 atoms, 7×7×7 k-mesh, spin-polarised): 94 s on 4 vCPUs (AMD EPYC)."]}}